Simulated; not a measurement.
{"formula": "Y3Ag2Zn7", "space_group": "R-3m", "property": "relaxed structure and formation energy", "method": {"name": "r²SCAN", "program": "dft", "known_error": "On alloys and other crystals with few anions or none in our tests, it missed measured formation enthalpies by 0.05 eV per atom and volumes by 1.5% on average. Its competing phases and elements may have used any of our builds. Put on one zero, their energies agreed within 0.13 meV per atom in nine of ten, but about one magnetic run in fifty ended in another state."}, "notes": ["A learned potential took the relaxation's first steps, and DFT finished it. No distortion of lower symmetry was looked for, except any that an order of spins or orbitals brings, so the crystal may be unstable against one.", "The hull is built from a list of measured and predicted phases of these elements, in the same method. Most of those were relaxed by a learned potential and then loosely by DFT, which in a few left the potential's cell as it was.", "In our tests the cohesive energies of 22 transition metals missed by 0.4 eV per atom on average, and a compound carries its elements' errors in proportion.", "The states at the Fermi level are averaged over about 0.1 eV.", "A label such as Y1 counts that element's sites, in the structure's order.", "The formation energy is relative to hcp Y (ferromagnetic in r²SCAN, unlike the real metal; the moments lower that metal by about 40 meV per Y atom), fcc Ag and hcp Zn.", "Our list of phases has no other structure of this formula, so none was compared."], "values": {"formation_energy_eV_per_atom": -0.336, "energy_above_hull_meV_per_atom": 49, "cohesive_energy_eV_per_atom": 2.7, "band_gap_eV": 0.0, "states_at_fermi_level_per_eV_per_atom": 0.53, "unenhanced_sommerfeld_coefficient_mJ_per_K2_per_mol_of_atoms": 1.26, "density_g_per_cm3": 7.07, "volume_Å3_per_atom": 18.4, "magnetic_order": "none", "dimensions_of_bonding": 3, "is_polar": false, "nearest_neighbours_Å": {"Zn–Zn": 2.66, "Ag–Zn": 2.69, "Y–Zn": 3.08, "Y–Ag": 3.12}, "neighbours": {"Y1": "6 Ag at 3.12 Å, 12 Zn at 3.49 Å and 2 Y at 3.69 Å", "Y2": "12 Zn (6 at 3.08, 3 at 3.19 and 3 at 3.21 Å) and 4 Y (3 at 3.40 and 1 at 3.69 Å)", "Ag": "6 Zn (3 at 2.69 and 3 at 2.72 Å), 3 Y at 3.12 Å and 3 Ag at 3.12 Å", "Zn1": "6 Zn at 2.67 Å and 6 Y at 3.19 Å [icosahedron]", "Zn2": "5 Zn (2 at 2.66, 1 at 2.67 and 2 at 2.76 Å), 2 Ag at 2.69 and 2.72 Å and 5 Y (2 at 3.08, 1 at 3.21 and 2 at 3.49 Å) [icosahedron]"}, "lowest_mixture_of_other_formulas": [{"formula": "YZn3", "space_group": "Pnma", "share_of_atoms": 0.5, "formation_energy_eV_per_atom": -0.407, "structure_is_from": "the Materials Project"}, {"formula": "Y2Ag4Zn3", "space_group": "Fmmm", "share_of_atoms": 0.375, "formation_energy_eV_per_atom": -0.333, "structure_is_from": "Alexandria"}, {"formula": "YZn2", "space_group": "Imma", "share_of_atoms": 0.125, "formation_energy_eV_per_atom": -0.453, "structure_is_by_analogy": true}], "energy_above_that_mixture_meV_per_atom": 49}, "structure": {"cell": {"a": 5.411, "c": 26.126}, "sites": [["Y", "3a", 0, 0, 0], ["Y", "6c", 0, 0, 0.1411], ["Ag", "6c", 0, 0, 0.3348], ["Zn", "3b", 0, 0, 0.5], ["Zn", "18h", 0.1636, 0.8364, 0.2489]], "relaxed_in": "r²SCAN", "before_relaxation": {"source": "a calculated one from the Alexandria database", "space_group": "R-3m", "cell": {"a": 5.466, "c": 26.393}, "sites": [["Y", "3a", 0, 0, 0], ["Y", "6c", 0, 0, 0.1414], ["Ag", "6c", 0, 0, 0.3348], ["Zn", "3b", 0, 0, 0.5], ["Zn", "18h", 0.1633, 0.8367, 0.2484]]}}, "notes_on_the_results": {"notes": ["No lower state came from starting with parallel or opposed spins."]}, "run_times": {"relaxation_and_ground_state": ["The learned potential PET-MAD, first guess at the structure, which DFT may not use (12 atoms): 13 s on 4 vCPUs (AMD EPYC).", "r²SCAN single point, 9 runs (12 atoms): from 11 s (196 k-points, light settings) to 32 s (196 k-points, spin-polarised, light settings) on 4 vCPUs, summing to 3.0 min.", "r²SCAN single point, 3 runs (24 atoms, spin-polarised, light settings): from 15 s (98 k-points) to 26 s (100 k-points) on 16 vCPUs (AMD EPYC), summing to 58 s.", "r²SCAN relaxation, 2 runs (12 atoms): 7 s (196 k-points, 4 steps) and 13 s (500 k-points, 5 steps) on 16 vCPUs (AMD EPYC).", "r²SCAN single point with band energies (12 atoms, 242 k-points, bands at 98 k-points): 10 s on 16 vCPUs (AMD EPYC).", "Together these used 36 vCPU-minutes."]}}